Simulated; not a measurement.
{"formula": "Cu2PdSnSe4", "space_group": "I-42m", "property": "optical response and colour of a metal", "method": {"name": "r²SCAN", "program": "dft", "known_error": "In our tests on 21 metals, its reflectance near 633 nm missed the measured one by 4 percentage points in the median, but by 19 to 28 in copper, TiN and AuAl₂, and in an earlier test by 38 in VN."}, "notes": ["The spectrum is that of independent particles, without local fields or spin–orbit coupling. The free electrons' damping isn't calculated, but taken as 0.1 eV. The transitions between bands are smeared by 0.1 eV, and their lifetimes, which would smooth peaks and dips, are left out.", "A reflectance is a flat surface's at normal incidence, and the colour is that of its mirror reflection in daylight. They and ε are means over polarisations. The film is free-standing and has that mean ε, and the sunlight is AM1.5G. The sphere is far smaller than the wavelength, and a value for a range is a mean over photon energy. The dip is the lowest clear local minimum from 390 to 750 nm, and its place is only rough.", "r²SCAN puts the filled d bands of Cu too high, so any transitions from them begin too low, in a true metal by some tenths of an eV.", "The lowest plasmon is taken as the first energy at which ε₁ rises through zero with an ε₂ under 2, or under 5 if that zero is sharp. The strongest peak of energy loss can lie far higher. Over 8 eV ε₁ often grazes zero, so the plasmon can be many eV wide, and another zero could have counted. Its energy hasn't been tested against measurement."], "values": {"unscreened_plasma_energy_of_free_electrons_eV": 3.28, "least_unscreened_plasma_energy_over_polarisations_eV": 3.17, "polarisation_of_plasmon_and_onset": "none, as they are those of the mean ε", "lowest_plasmon_eV": 16.13, "interband_onset_eV": null, "reflectance_percent": {"450 nm": 23, "550 nm": 22, "633 nm": 29, "650 nm": 32}, "permittivity_at_633_nm": {"ε1": 0.67, "ε2": 5.2}, "dip_in_reflectance": {"wavelength_nm": 520, "reflectance_percent": 18}, "interband_ε2": {"0.5 eV": 23, "0.75 eV": 24, "1 eV": 13, "1.25 eV": 6.6, "1.5 eV": 7.8, "2 eV": 5.1, "3 eV": 3.8, "5 eV": 7.4}, "colour_CIELAB": {"L*": 56, "a*": 10, "b*": 3, "C*": 11}, "sunlight_absorbed_by_an_opaque_piece_percent": 59, "daylight_through_a_10_nm_film_percent": 64, "width_of_hyperbolic_range_eV": 0.0, "absorption_of_a_small_sphere_in_water_um2_per_um3": {"400 to 700 nm": 21, "700 to 1350 nm": 15}, "mean_interband_ε2_from_800_to_2500_nm": 15}, "structure": {"cell": {"a": 5.686, "c": 11.402}, "sites": [["Cu", "4d", 0, 0.5, 0.25], ["Pd", "2a", 0, 0, 0], ["Sn", "2b", 0, 0, 0.5], ["Se", "8i", 0.2396, 0.2396, 0.137]], "relaxed_in": "r²SCAN", "starting_structure": "a calculated one from the Alexandria database"}, "ground_state": {"method": "r²SCAN", "program": "dft", "energy_above_hull_meV_per_atom": 97, "magnetic_order": "none"}, "notes_on_the_results": {"notes": ["The free electrons' plasma energy is 3.28 eV (3.2 across c and 3.5 along c). The mean ε₁ first rises through zero at 1.90 eV, but with an ε₂ of 5.6 that is too damped to count as a plasmon. The lowest zero that is sharp, or has little loss, is the plasmon at 16.13 eV.", "Up to 8 eV, the mean ε₂ of the transitions between bands has local peaks of 34 at 0.6 eV, 4.8 at 2.8 eV, 7.7 at 5.2 eV and 7.8 at 7.1 eV. It is already over 1 at 0.3 eV, the lowest energy that is looked at, so no onset is given. A clear window, in which it stays under 1 just above the plasmon, is looked for only where the plasmon lies under 5 eV.", "Between 0.5 and 5 eV, a small sphere of it in water absorbs with its most prominent peak at 1.88 eV, where its cross-section for each volume is 26 μm² per μm³ and ε is −0.47 + 5.9i for the polarisation that absorbs most. By 5 eV that cross-section has risen further, to 41. The sphere's plasmon needs ε₁ near −3.5 and a small ε₂.", "From 5.65 eV to 5.90 eV, ε₁ is negative for one polarisation and positive for another, and that is the widest of several such stretches. But to count as hyperbolic it has to be larger in size than ε₂ in both, and no such range is 0.05 eV wide. Within that stretch it comes nearest at 5.76 eV, where ε is −0.56 + 5.3i across c and 0.92 + 3.7i along c."]}, "run_times": {"this_property": ["r²SCAN single point with independent-particle optics (8 atoms, 392 k-points, 196-point k-mesh for the optics, 125 bands, k·p interpolation between the k-points): 2.1 min on 4 vCPUs (Intel Xeon)."]}}